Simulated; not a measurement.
{"material": "amorphous Ta₄₉Zr₂₉Hf₂₂ oxide", "family": "amorphous high-κ oxides", "design": {"base": "Ta", "second": "Zr", "second_percent": 29, "third": "Hf", "third_percent": 22, "fourth": null, "fourth_percent": 0, "nitrogen": 0}, "nominal_atomic_percent": {"Hf": 6.78, "O": 69.18, "Ta": 15.1, "Zr": 8.94}, "method": "The learned potential PET-MAD-S 1.6 cooled 6 melts of about 101 atoms (starting temperature 4200 to 4500 K) at 93 to 99 K/ps, with its pressure corrected to DFT's, to 45% of their starting temperature, and then to 300 K in a few ps. r²SCAN+rVV10 then relaxed each glass's atoms and volume at 0 K. Springs kept the hot anions from pairing. So fast a quench leaves more disorder than a real glass has, and the composition may really crystallise or unmix. VASP then calculated the cells in r²SCAN+rVV10 at one k-point, without spin. A cell counts as relaxed if no force is over 0.15 eV/Å. A learned potential proposes how the ions follow a strain or a field, and directions in which it slides are pinned. That can leave one cell's modulus a fifth too high. The moduli are Voigt's averages, an upper bound. Neighbours are counted within 1.32 times the cation's usual distance to its three nearest anions, and their means are over the cations. The mean bond length averages each kind of bond's median. The formation energy is from the elements' crystals and molecules, whose runs had their own cutoff and k-meshes, with no correction. The electrons' responses are plain r²SCAN's. The spectrum is of independent electrons on a finer mesh, with the empty bands raised by HSE06's shift. Tauc's line is fitted where α is 30,000 to 200,000 per cm, and no gap is given where it ends well below the cells' lowest transitions. The index is at 633 nm, from ε∞ in a finite field, with that spectrum's dispersion.", "check_against_measurements": {"summary": "Against measurements on dense films and bulk glasses of oxides and oxynitrides, this method's mean error, and its root-mean-square error in a change, were: density 1% low and 5% (45 cases); Young's modulus 18% low and 21% (29 cases); index 1% high and 3% (34 cases); dielectric constant κ 3% low and 37% (76 cases); Tauc gap 13% low and 23% (31 cases, and 1 with no value). Over amorphous materials of all sorts, they were 1% high and 2% for 50 bond lengths, and 1% high and 13% for 53 coordination numbers. No formation energy or thermal conductivity was compared.", "properties": {"density": {"bar": "met", "least_change_taken_as_resolved": "12%"}, "Young's modulus": {"bar": "missed, with an error in a change of 21% (23% among films), against a bar of 11% and 64% for predicting no change", "least_change_taken_as_resolved": "26%"}, "refractive index": {"bar": "missed, with an error in a change of 4.1% among films, against a bar of 3.5% and 19% for predicting no change", "least_change_taken_as_resolved": "7%"}, "dielectric constant κ": {"bar": "missed, with an error in a change of 37% (45% among films), against a bar of 15% and 90% for predicting no change", "least_change_taken_as_resolved": "57%"}, "Tauc gap": {"bar": "missed, with an error in a change of 23%, against a bar of 9% and 39% for predicting no change", "least_change_taken_as_resolved": "26%"}, "mean bond length": {"bar": "missed, with an error in a change of 2.7% among films, against a bar of 2% and 22% for predicting no change", "least_change_taken_as_resolved": "4%"}, "mean coordination number": {"bar": "missed, with an error in a change of 13% (15% among films), against a bar of 10% and 69% for predicting no change", "least_change_taken_as_resolved": "17%"}}}, "density_g_per_cm3": {"mean": 7.548, "standard_error": 0.083, "cells": 6}, "youngs_modulus_gpa": {"mean": 113.26, "standard_error": 2.842, "cells": 6}, "refractive_index": {"mean": 2.145, "standard_error": 0.009, "cells": 4}, "static_dielectric_constant": {"mean": 19.556, "standard_error": 0.391, "cells": 4}, "tauc_gap_ev": {"mean": 4.789, "standard_error": 0.057, "cells": 4}, "mean_coordination": {"mean": 6.155, "standard_error": 0.032, "cells": 6}, "mean_bond_length_angstrom": {"mean": 2.053, "standard_error": 0.003, "cells": 6}, "formation_energy_ev_per_atom": {"mean": -3.341, "standard_error": 0.007, "cells": 6}, "reuss_lower_bound_on_youngs_modulus_gpa": 102.079, "neighbours": {"Hf": {"O": {"number": 6.317, "median_distance_angstrom": 2.102}}, "O": {"Hf": {"number": 0.617, "median_distance_angstrom": 2.102}, "Ta": {"number": 1.307, "median_distance_angstrom": 1.983}, "Zr": {"number": 0.817, "median_distance_angstrom": 2.127}}, "Ta": {"O": {"number": 5.967, "median_distance_angstrom": 1.983}}, "Zr": {"O": {"number": 6.352, "median_distance_angstrom": 2.127}}}, "spectrum": {"note": "Near and below the gap it includes the defect states that so fast a quench leaves.", "photon_energy_ev": [3.8, 4.3, 4.8, 5.3, 5.8, 6.3, 6.8, 7.3, 7.8], "epsilon_2": [0.0, 0.0, 0.048, 0.541, 1.998, 3.867, 5.011, 5.575, 5.494]}, "notes_on_the_results": {"remarks": ["HSE06's highest filled and lowest empty levels at Γ, which may be a defect's, lie 4.87, 4.87, 4.53, 4.47 eV apart in the cells. It puts the six levels on each side of the gap 1.07 eV further apart, on average, than r²SCAN does.", "Tauc's line is fitted to the cells' mean r²SCAN spectrum of independent electrons, raised by that much, where α is 30,000 to 200,000 cm⁻¹. α first reaches 10,000 cm⁻¹ at 4.95 eV and 100,000 cm⁻¹ at 5.50 eV.", "The cells' own indices are 2.147, 2.168, 2.134, 2.129, and those cells' mean density is 7.630 g/cm³."]}, "run_times": ["melt and quench on the learned potential PET-MAD-S 1.6 (with VASP's single points, to correct its pressure), 6 runs (97 to 104 atoms): 4,210 to 5,833 s each on 4 vCPUs (Intel Xeon).", "r²SCAN+rVV10 relaxation in VASP, 6 runs (97 to 104 atoms): 394 to 1,494 s each on 16 vCPUs (AMD EPYC, Intel Xeon).", "r²SCAN response to a field in VASP, 4 runs (97 to 104 atoms): 1,413 to 1,830 s each on 16 vCPUs (AMD EPYC, Intel Xeon).", "r²SCAN+rVV10 force constants in VASP, 4 runs (97 to 104 atoms): 491 to 593 s each on 16 vCPUs (AMD EPYC).", "r²SCAN+rVV10 elastic constants in VASP, 6 runs (97 to 104 atoms): 742 to 1,166 s each on 16 vCPUs (AMD EPYC, Intel Xeon).", "HSE06 levels in VASP, 4 runs (97 to 104 atoms): 199 to 462 s each on 16 vCPUs (AMD EPYC, Intel Xeon).", "r²SCAN optical spectrum in VASP, 4 runs (97 to 104 atoms): 462 to 603 s each on 16 vCPUs (AMD EPYC, Intel Xeon)."]}